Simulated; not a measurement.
{"formula": "SrCaNi8Sn4", "space_group": "I422", "property": "Bader charges", "method": {"name": "r²SCAN, with Bader's analysis of the density", "program": "our DFT code", "known_error": "In our tests on over 100 crystals, our DFT code's and VASP's mean charges of an element differed by 0.01 e in the median, and by about 0.3 e at most, in perchlorates, where our DFT code's match a calculation with all the electrons."}, "notes": ["A Bader charge is not an oxidation state: in a salt it's usually smaller, and in an alloy it also counts how the atoms share the space.", "Our own script averages the atoms' charges, and gives any maximum of the density on a bond between two like atoms of a non-metal or metalloid to those atoms.", "Electrons between the atoms, as in an electride, count as an atom's unless the density has a maximum there.", "The values leave out spin–orbit coupling."], "structure": {"cell": {"a": 7.749, "c": 7.739}, "sites": [["Sr", "2a", 0, 0, 0], ["Ca", "2b", 0, 0, 0.5], ["Ni", "16k", 0.1349, 0.3606, 0.587], ["Sn", "8j", 0.3405, 0.8405, 0.25]], "relaxed_in": "r²SCAN", "starting_structure": "a calculated one from the Materials Project"}, "values": {"mean_charges_e": {"Sr": 1.33, "Ca": 1.39, "Ni": -0.38, "Sn": 0.09}, "mean_basin_volumes_Å3": {"Sr": 18.1, "Ca": 14.2, "Ni": 14.4, "Sn": 21.2}}, "ground_state": {"method": "r²SCAN", "program": "our DFT code", "energy_above_hull_meV_per_atom": 10, "magnetic_order": "none"}, "run_times": {"this_property": ["Our DFT code, r²SCAN single point with Bader charges (14 atoms, 8×8×8 k-mesh): 69 s on 4 vCPUs (AMD EPYC)."]}}